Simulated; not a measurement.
{"formula": "AgCu2SbS4", "space_group": "I-42m", "property": "point defect", "of": {"defect": "N on S's site"}, "method": {"name": "HSE06 supercell at one k-point, with the atoms held where r²SCAN left them after a search in PBEsol, and corrected for its size", "program": "VASP 6.6.1, with our DFT code for the band gap and the permittivities, our DFT code for the step to the valence-band top, and pydefect 0.10.1 for the correction", "known_error": "Only two deep acceptors' levels were checked, which were 0.06 and 0.13 eV deeper than measured; those tests had no host whose gap r²SCAN closes. Any check of this hybrid's levels against measurement, here or in the notes, used r²SCAN's step from the supercell's highest filled level to the valence-band top. None was repeated with the hybrid's own step, which is used here. That step is calculated in our DFT code, and is taken to be the same in VASP."}, "notes": ["A shallow level's depth isn't the hybrid's own, since the model takes its mass and permittivity from the study in r²SCAN.", "The values leave out spin–orbit coupling.", "The remaining notes are on the crystal's structure and ground state.", "r²SCAN puts Cu's and Ag's filled d levels too high, so such a compound's gap is typically 0.6 to 1.1 eV too narrow, and can close."], "caution": "Some of these results are doubtful; see the notes after them.", "structure": {"cell": {"a": 5.579, "c": 10.71}, "sites": [["Ag", "2a", 0, 0, 0], ["Cu", "4d", 0, 0.5, 0.25], ["Sb", "2b", 0, 0, 0.5], ["S", "8i", 0.2402, 0.2402, 0.3603]], "relaxed_in": "r²SCAN", "starting_structure": "a calculated one from the Alexandria database"}, "values": {"host_band_gap_eV": 0.71, "stable_charges": [0, -1], "transition_levels": [{"charges": "0/-1", "above_valence_band_eV": 0.02, "below_conduction_band_eV": 0.69, "kind": "shallow acceptor"}]}, "ground_state": {"method": "r²SCAN", "program": "our DFT code", "energy_above_hull_meV_per_atom": 18, "magnetic_order": "none"}, "notes_on_the_results": {"notes": ["Charges from +1 to −1 were calculated, in a supercell of 48 atoms whose images lie 10.3 Å apart. There, at one mean-value k-point, away from Γ, VASP relaxed nine defect structures with PBEsol, and then, with r²SCAN, the best at each charge that the defect held. A relaxation stops, often at its first step in the second functional, once it is predicted to gain under 4 meV more in the first or 8 meV in the second, and that gain is counted. One that runs out of steps may have up to 50 meV left. The size correction (after Kumagai and Oba) uses a static permittivity of 14.9 to 19.5 by axis, from our DFT code's perturbation theory with r²SCAN. That functional gives this crystal next to no gap, so the permittivity is a rough one, from a coarse k-mesh that avoids the points of high symmetry.", "VASP then ran HSE06 on three of the defect's structures and on the perfect cell, with the atoms held. Those are the states that were stable in r²SCAN or might become so, and the hybrid hasn't tested any other charge. The valence-band top is the perfect cell's highest level, moved by HSE06's own step from its k-point to the true top, and the gap of 0.7 eV is HSE06's by our DFT code. The step from the perfect cell's highest filled level to the valence-band top is 0.28 eV, by two HSE06 runs in our DFT code on r²SCAN's structures: the perfect supercell at its one k-point, and the crystal's own cell on a k-mesh. Having only one k-point shifts that level, usually downwards through the exact exchange, and counting the step from it cancels that error.", "As the Fermi level rises through the gap, the defect's charge goes from 0 to −1. (0/−1) is shallow: no deeper state of its hole was found, and a hydrogen-like model with a calculated band mass of 0.44 free-electron masses binds it by roughly 0.022 eV. No positive state was found to be stable in the gap.", "Counting from the valence-band top, the study from r²SCAN's energies, in the same gap, has (0/−1) shallow, about 0.022 eV from the valence-band top by a hydrogen-like model.", "At a charge of −1, it has 2 Cu at 1.94 Å, 1 Sb at 1.99 Å and 1 Ag at 2.25 Å, where S had 2 Cu at 2.30 Å, 1 Sb at 2.41 Å and 1 Ag at 2.54 Å.", "At a charge of −1, HSE06 leaves a force of 0.8 eV/Å, net of any in the perfect cell, on an atom, so that state might gain up to some tenths of an eV by relaxing.", "With so narrow a gap in r²SCAN the bands are far from parabolic, so the band mass is rough, and so is a shallow level's depth. Only the nearest neighbours are listed, so longer bonds may be left out."]}, "run_times": {"this_property": ["Our DFT code, r²SCAN single point (8 atoms, 75 k-points): 9 s on 4 vCPUs (AMD EPYC).", "Our DFT code, HSE06 single point with band energies, 2 runs (8 atoms, 5×5×5 k-mesh): 37 s (bands at 2 k-points) and 1.8 min (bands at 3 k-points) on 16 vCPUs (AMD EPYC).", "Our DFT code, HSE06 single point (8 atoms, 5×5×5 k-mesh): 39 s on 16 vCPUs (AMD EPYC).", "Our DFT code, r²SCAN single point with band energies (8 atoms, 147 k-points, bands at 4 k-points): 6 s on 4 vCPUs (AMD EPYC 9R45).", "Our DFT code, r²SCAN DFPT permittivity and Born charges with their ground state (8 atoms, 75 k-points): 9.4 min on 4 vCPUs (Intel Xeon 6975P-C).", "Our DFT code, r²SCAN DFPT Γ-point phonons with their ground state (8 atoms, 75 k-points): 47 min on 4 vCPUs (Intel Xeon Platinum 8259CL).", "pydefect, finite-size charge corrections, 9 runs: 2 s each on 4 vCPUs (AMD EPYC), summing to 18 s.", "Our DFT code, HSE06 single point of the perfect supercell for the step to the valence-band top (48 atoms, 1 k-point): 12 s on 16 vCPUs (Intel Xeon).", "Our DFT code, HSE06 single point with band edges for the step to the valence-band top (8 atoms, 125 k-points): 12 s on 16 vCPUs (Intel Xeon).", "Its runs, timed or not, include those on the perfect crystal, and the semilocal search for the defect's structures."]}}